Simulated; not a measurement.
{"formula": "Na2S2", "space_group": "P6_3/mmc", "property": "Seebeck coefficient against doping and temperature", "of": {"carriers": "electrons"}, "method": {"name": "Boltzmann equation at a constant relaxation time, on HSE06's bands with spin–orbit coupling, as our own script fitted them to its levels and r²SCAN's", "program": "The DFT code and BoltzTraP2 26.3.1", "known_error": "In our only tests with gaps over 1 eV in r²SCAN, on three oxides and TiCoSb, whose gaps reach 2.2 eV, it fell short of all 14 measured coefficients, typically by a third. Our checks add no k-points between the lines that a note describes, so a value can occasionally be off by several times what they show, above all where many bands cross near an edge, as in a supercell."}, "notes": ["Each mass is that of one parabolic band with as many electrons and the same conductivity or Seebeck coefficient.", "The values without an axis are for grains of all orientations side by side.", "While one sign of carrier conducts, the coefficient depends on how the relaxation time changes with energy, and not on its length. The second set of values has scattering in proportion to the density of states, which in doped crystals missed measurements by more, nearly always falling short, and sometimes had the wrong sign.", "The highest power factor is sought among the dopings of 10¹⁷ to 10²¹ per cm³ that give the coefficient the carriers' own sign, and leave the Fermi level within 0.5 eV of the gap.", "Doping only moves the Fermi level in the static crystal's bands, which is crude at 10²¹ per cm³. Phonon drag and polarons are left out, and whether the crystal can be so doped or so heated isn't calculated.", "The remaining notes are on the crystal's structure and ground state.", "The gap in r²SCAN is typically 20 to 30% too narrow, by our tests."], "values": {"net_doping_per_cm3": [1e+18, 1e+19, 1e+20, 1e+21], "seebeck_coefficient_microvolt_per_K": {"300 K": [-417, -226, -78, -22], "600 K": [-511, -316, -140, -46], "900 K": [-570, -373, -189, -69]}, "seebeck_coefficient_with_scattering_by_density_of_states_microvolt_per_K": {"300 K": [-367, -178, -44, -2], "600 K": [-455, -260, -90, -7], "900 K": [-507, -311, -128, -13]}, "seebeck_coefficient_by_axis_microvolt_per_K": {"a": {"300 K": [-415, -224, -76, -20], "600 K": [-509, -313, -137, -39], "900 K": [-565, -368, -184, -59]}, "c": {"300 K": [-418, -227, -80, -25], "600 K": [-514, -318, -144, -51], "900 K": [-574, -378, -194, null]}}, "conductivity_over_relaxation_time_1e18_per_ohm_m_s": {"300 K": [0.051, 0.5, 4.5, 30], "600 K": [0.047, 0.46, 4.3, 30], "900 K": [0.043, 0.43, 4.0, 29]}, "conductivity_over_relaxation_time_by_axis_1e18_per_ohm_m_s": {"a": {"300 K": [0.039, 0.39, 3.4, 21], "600 K": [0.035, 0.35, 3.2, 20], "900 K": [0.032, 0.32, 3.0, 20]}, "c": {"300 K": [0.074, 0.73, 6.8, 49], "600 K": [0.069, 0.69, 6.5, 49], "900 K": [0.065, 0.64, 6.1, 48]}}, "fermi_level_above_the_conduction_band_bottom_eV": {"300 K": [-0.06, 0.01, 0.13, 0.48], "600 K": [-0.18, -0.05, 0.11, 0.47], "900 K": [-0.32, -0.14, 0.07, 0.46]}, "conductivity_mass_in_electron_masses": {"300 K": [0.56, 0.56, 0.62, 0.93], "600 K": [0.6, 0.61, 0.65, 0.94], "900 K": [0.66, 0.66, 0.7, 0.97]}, "seebeck_mass_in_electron_masses": {"300 K": [0.55, 0.55, 0.58, 0.75], "600 K": [0.57, 0.58, 0.6, 0.77], "900 K": [0.6, 0.6, 0.62, 0.79]}, "highest_power_factor_over_relaxation_time_1e10_W_per_m_K2_s": {"300 K": 3.1, "600 K": 8.5, "900 K": 15}, "doping_at_that_power_factor_per_cm3": {"300 K": 4e+19, "600 K": 1e+20, "900 K": 2e+20}, "seebeck_coefficient_at_that_power_factor_microvolt_per_K": {"300 K": -132, "600 K": -136, "900 K": -131}, "gap_of_these_bands_eV": 2.3}, "structure": {"cell": {"a": 4.457, "c": 10.214}, "sites": [["Na", "2a", 0, 0, 0], ["Na", "2c", "1/3", "2/3", 0.25], ["S", "4f", "1/3", "2/3", 0.6443]], "relaxed_in": "r²SCAN", "starting_structure": "a calculated one from the Materials Project"}, "ground_state": {"method": "r²SCAN", "program": "dft", "energy_above_hull_meV_per_atom": 0, "magnetic_order": "none"}, "notes_on_the_results": {"notes": ["The bands are r²SCAN's, corrected by a fit to HSE06's own levels at 44 k-points. Near the edges the fit misses a point that is left out of it by about 1 meV, on average.", "The bands have a gap of 2.30 eV, against a gap of 1.57 eV in r²SCAN with spin–orbit coupling.", "Within 0.3 eV of their bottom, the conduction bands have minima at Γ (one valley).", "The sums count the calculated bands' states within 1.2 eV of the band edges, with BoltzTraP2's limit on the Fermi function's argument (fd._FD_XMAX) set to 60. For the second set, our script finds the mean squared velocity at each energy in bins of 0.005 meV, on up to eight randomly shifted k-meshes.", "BoltzTraP2 interpolated the bands from 270 k-points that symmetry leaves distinct, and misses further points near the edges by about 1 meV. The crystal's lattice planes lie up to 10.2 Å apart, so each k-point near a band edge was put on a line of 16 across the zone, at right angles to those planes. As a check, the sums were repeated with lines of half as many, and with a Fourier series that is smoother from one line to the next, each time with other random shifts. That changes the given tables of Seebeck coefficients and conductivities by 5% or less, with a coefficient's size taken as at least 86 μV/K and at most 500. Any that it changes by over 5%, or doesn't give, is null, as is an axis's coefficient wherever its conductivity is. So is any mass or power factor that rests on one, or itself changes by over 10%, or whose best doping isn't settled."]}, "run_times": {"this_property": ["r²SCAN+SOC single point with band energies, 2 runs (8 atoms, 75 k-points): 9 s (bands at 36 k-points) and 11 s (bands at 76 k-points) on 16 vCPUs (AMD EPYC).", "r²SCAN+SOC single point with band energies, 2 runs (8 atoms, 75 k-points, bands at 10 k-points): 6 to 7 s each on 4 vCPUs (AMD EPYC).", "Gaussian-process model of a hybrid's correction to the bands, 3 runs: 1 to 2 s each on 4 vCPUs (AMD EPYC), summing to 4 s.", "HSE06+SOC single point with band energies, 2 runs (8 atoms, 50 k-points, light settings): 53 s (bands at 15 k-points) and 55 s (bands at 19 k-points) on 16 vCPUs (AMD EPYC).", "r²SCAN+SOC single point with band energies (8 atoms, 75 k-points, bands at 178 k-points): 21 s on 16 vCPUs (Intel Xeon).", "BoltzTraP2, band interpolation and Boltzmann transport, 3 runs (8 atoms, 6 bands): from 15 s (174 irreducible k-points) to 18 s (270 irreducible k-points) on 4 vCPUs (AMD EPYC), summing to 51 s.", "BoltzTraP2, band interpolation and search for valleys (8 atoms, 6 bands, 98 irreducible k-points): 5 s on 4 vCPUs (AMD EPYC).", "Together these used 45 vCPU-minutes."]}}